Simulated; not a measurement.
{"formula": "Rh2CuZn8", "space_group": "Immm", "property": "electric field gradients and quadrupole couplings", "method": {"name": "r²SCAN", "program": "dft", "known_error": "In our tests on 74 crystals, 83 quadrupole couplings of various elements lay typically 10% from the measured ones, and within 25% four times in five, though small ones can be far off."}, "notes": ["The gradients are for atoms at rest. Vzz is the tensor's principal value of largest size. A coupling is the size of eQVzz/h, for the isotope's tabulated quadrupole moment Q (Stone, IAEA, INDC(NDS)-0833, 2021). A site's number counts its element's sites in the structure's order."], "caution": "Some of these results are doubtful; see the notes after them.", "structure": {"cell": {"a": 4.134, "b": 5.918, "c": 12.427}, "sites": [["Rh", "4i", 0, 0, 0.3057], ["Cu", "2a", 0, 0, 0], ["Zn", "4h", 0, 0.2139, 0.5], ["Zn", "4j", 0.5, 0, 0.1666], ["Zn", "8l", 0, 0.2787, 0.1406]], "relaxed_in": "r²SCAN", "starting_structure": "a calculated one from the Alexandria database"}, "values": {"sites": {"Rh": {"Vzz_1e21_V_per_m2": -3.93, "asymmetry": 0.86}, "Cu": {"Vzz_1e21_V_per_m2": -3.51, "asymmetry": 0.48, "Vzz_axis": "along b", "isotope": "63Cu", "quadrupole_coupling_size_MHz": 18.7, "highest_NQR_line_MHz": 9.69}, "Zn1": {"Vzz_1e21_V_per_m2": -3.24, "asymmetry": 0.02, "isotope": "67Zn", "quadrupole_coupling_size_MHz": 9.55, "highest_NQR_line_MHz": 2.87}, "Zn2": {"Vzz_1e21_V_per_m2": -1.64, "asymmetry": 0.1, "isotope": "67Zn", "quadrupole_coupling_size_MHz": 4.84, "highest_NQR_line_MHz": 1.45}, "Zn3": {"Vzz_1e21_V_per_m2": 2.7, "asymmetry": 0.31, "isotope": "67Zn", "quadrupole_coupling_size_MHz": 7.96, "highest_NQR_line_MHz": 2.34}}}, "ground_state": {"method": "r²SCAN", "program": "dft", "energy_above_hull_meV_per_atom": 86, "magnetic_order": "none"}, "notes_on_the_results": {"notes": ["By Löwdin's projections, Cu's d orbitals hold 9.82 electrons, and dxy + dx²−y² − (dxz + dyz)/2 − dz² is +0.01, with z along the axis of Vzz. These counts move charge from anions to cations, so they compare only between sites with like neighbours, and to about 0.03 electron. A positive imbalance makes Vzz more positive, but uneven p orbitals, which aren't counted, often outweigh it.", "At Rh, Zn1, Zn2 and Zn3, a coarser mesh of k-points may change the gradient by up to a quarter, or by 0.04 × 10²¹ V/m² where it is small.", "Where the asymmetry is near 1, Vzz's sign and axis say little."]}, "run_times": {"this_property": ["r²SCAN single point with electric field gradients (11 atoms, 1,125 k-points): 19 s on 16 vCPUs (AMD EPYC).", "r²SCAN single point with electric field gradients (11 atoms, 560 k-points): 46 s on 4 vCPUs (Intel Xeon).", "r²SCAN single point (11 atoms, 576 k-points): 1.9 min on 4 vCPUs (Intel Xeon).", "Together these used 16 vCPU-minutes."]}}